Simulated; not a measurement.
{"formula": "Sr2Pd6SiSb", "space_group": "C2/m", "property": "Bader charges", "method": {"name": "r²SCAN, with Bader's analysis of the density", "program": "our DFT code", "known_error": "In our tests on over 100 crystals, our DFT code's and VASP's mean charges of an element differed by 0.01 e in the median, and by about 0.3 e at most, in perchlorates, where our DFT code's match a calculation with all the electrons."}, "notes": ["Sites are numbered by element in the order of the structure's list, and are given only where an element's atoms differ by 0.05 e or more.", "A Bader charge is not an oxidation state: in a salt it's usually smaller, and in an alloy it also counts how the atoms share the space.", "Our own script averages the atoms' charges, and gives any maximum of the density on a bond between two like atoms of a non-metal or metalloid to those atoms.", "Electrons between the atoms, as in an electride, count as an atom's unless the density has a maximum there.", "The values leave out spin–orbit coupling."], "structure": {"cell": {"a": 11.831, "b": 5.691, "c": 8.221, "beta": 128.78}, "sites": [["Sr", "4i", 0.2477, 0, 0.711], ["Pd", "4i", 0.2439, 0, 0.1222], ["Pd", "8j", 0.0227, 0.2459, 0.7881], ["Si", "2a", 0, 0, 0], ["Sb", "2d", 0, 0.5, 0.5]], "relaxed_in": "r²SCAN", "starting_structure": "a calculated one from the Alexandria database"}, "values": {"mean_charges_e": {"Sr": 1.46, "Pd": -0.61, "Si": 0.79, "Sb": -0.05}, "charges_of_unlike_sites_e": {"Pd1": -0.55, "Pd2": -0.64}, "mean_basin_volumes_Å3": {"Sr": 19.8, "Pd": 22.9, "Si": 12.9, "Sb": 26.0}}, "ground_state": {"method": "r²SCAN", "program": "our DFT code", "energy_above_hull_meV_per_atom": 79, "magnetic_order": "none"}, "run_times": {"this_property": ["Our DFT code, r²SCAN single point with Bader charges (10 atoms, 420 k-points): 25 s on 16 vCPUs (Intel Xeon)."]}}